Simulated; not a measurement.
{"formula": "CsCdInTe3", "space_group": "C2/c", "property": "relaxed structure and ground state", "method": {"name": "r²SCANh", "program": "dft", "in_general": "The crystal is relaxed with density functional theory in a plane-wave PAW code, using r²SCANh, a hybrid of r²SCAN with a tenth of exact exchange, with spin. DFT starts from a learned potential's guess (PET-MAD or PET-OMat) where that lies near the starting structure, and from the starting structure too where the guess goes far. A few collinear magnetic orders are tried wherever a moment survives, and the relaxation keeps the starting symmetry unless such an order lowers it. All this is at 0 K, for perfectly ordered crystals, without zero-point energy, spin–orbit coupling, a Hubbard U or long-range dispersion forces. Here r²SCAN relaxes each crystal first and searches its magnetic orders. r²SCANh then relaxes it again on a coarser k-mesh, and its energy is corrected to the usual mesh by the change that r²SCAN shows between the two. That leaves an error of about 2 meV per atom in an insulator, and up to 20 in a metal. Where both functionals give a crystal no moments and a gap of over 0.15 eV, and r²SCAN shows that the coarser mesh displaces its structure, that is corrected in the same way.", "caveats": ["Spin–orbit coupling, which is left out, may narrow this gap. In our tests on 257 tellurides, pooled over methods from PBE and r²SCAN to hybrids and G₀W₀, it took 0.2 eV off the gap in the median, and up to 0.6."]}, "values": {"volume_Å3_per_atom": 41.12, "density_g_per_cm3": 5.0, "formation_energy_eV_per_atom": -0.862, "band_gap_eV": 2.2, "least_direct_gap_eV": 2.2, "magnetic_order": "none"}, "structure": {"cell": {"a": 12.694, "b": 12.694, "c": 24.702, "beta": 97.36}, "sites": [["Cs", "8f", 0.0816, 0.3115, 0.0773], ["Cs", "8f", 0.1673, 0.0627, 0.4226], ["Cd", "4e", 0, 0.4399, 0.25], ["Cd", "4e", 0, 0.9346, 0.25], ["Cd", "8f", 0.2473, 0.3127, 0.75], ["In", "8f", 0.0321, 0.3128, 0.8784], ["In", "8f", 0.2182, 0.0626, 0.6223], ["Te", "8f", 0.076, 0.1876, 0.5525], ["Te", "8f", 0.099, 0.0709, 0.1802], ["Te", "8f", 0.1162, 0.4466, 0.6795], ["Te", "8f", 0.1338, 0.3037, 0.3199], ["Te", "8f", 0.1515, 0.1789, 0.8205], ["Te", "8f", 0.1744, 0.4379, 0.9477]], "relaxed_in": "r²SCANh", "starting_structure": "a measured one from the Crystallography Open Database", "before_relaxation": {"space_group": "C2/c", "cell": {"a": 12.523, "b": 12.517, "c": 24.441, "beta": 97.38}, "sites": [["Cs", "8f", 0.0813, 0.3122, 0.0762], ["Cs", "8f", 0.1681, 0.0627, 0.4238], ["Cd", "4e", 0, 0.4395, 0.25], ["Cd", "4e", 0, 0.9357, 0.25], ["Cd", "8f", 0.2478, 0.3127, 0.75], ["In", "8f", 0.0321, 0.3124, 0.8782], ["In", "8f", 0.218, 0.0625, 0.6221], ["Te", "8f", 0.0756, 0.1875, 0.552], ["Te", "8f", 0.0979, 0.0718, 0.1795], ["Te", "8f", 0.1172, 0.4477, 0.6793], ["Te", "8f", 0.1331, 0.3033, 0.3205], ["Te", "8f", 0.1525, 0.1774, 0.8206], ["Te", "8f", 0.1746, 0.4374, 0.9479]]}}, "measured": ["Measured at an unlisted temperature: a = 12.523 Å, b = 12.517 Å, c = 24.441 Å and β = 97.38° (Li et al., Chemistry of Materials, 2013; COD 4001777). The relaxed volume is 3.9% larger. In the measured cell, the relaxed fractional coordinates put every atom within 0.03 Å of its measured place."], "notes_on_the_results": {"notes": ["Relaxed CsCdInTe₃: space group C2/c, 48 atoms in the primitive cell, 41.12 Å³ per atom, 5.00 g/cm³", "Neighbours: Cs1 and Cs2 have 8 Te (6 at 3.89 to 3.97 and 2 at 4.53 Å) and 2 Cs at 4.47 to 4.51 Å. Cd1, Cd2 and Cd3 have 4 Te at 2.82 to 2.85 Å [CdTe₄ tetrahedron, angles 105 to 119°]. In1 and In2 have 4 Te at 2.79 to 2.82 Å [InTe₄ tetrahedron, angles 105 to 119°]. Te1 and Te6 have 2 In at 2.82 Å (105 to 106° apart) and 4 Cs (2 at 3.89 to 3.90 and 2 at 4.53 Å). Te2, Te3, Te4 and Te5 have 1 In at 2.79 Å, 2 Cd at 2.82 to 2.85 Å and 2 Cs at 3.96 to 3.97 Å.", "Formation energy: −0.862 eV per atom, from bcc Cs (space group Im-3m), hcp Cd (space group P6_3/mmc), tetragonal In (space group I4/mmm) and trigonal Te (space group P3_121).", "Magnetism: no moments.", "r²SCAN had relaxed the crystal to 41.39 Å³ per atom.", "Band gap (r²SCANh): 2.20 eV, direct, at Γ. Spin–orbit coupling, which is left out, may narrow this gap. In our tests on 257 tellurides, pooled over methods from PBE and r²SCAN to hybrids and G₀W₀, it took 0.2 eV off the gap in the median, and up to 0.6. On this structure r²SCAN's gap is 1.72 eV, and direct."]}, "run_times": {"this_calculation": ["The learned potential PET-MAD, first guess at the structure, which DFT may not use (48 atoms): 14 s on 4 vCPUs (AMD EPYC).", "r²SCAN single point, 3 runs (48 atoms): from 29 s (24 k-points) to 73 s (9 k-points, spin-polarised) on 16 vCPUs, summing to 2.3 min.", "r²SCAN single point, 2 runs (48 atoms, 4 k-points): 29 to 30 s each on 4 vCPUs (AMD EPYC).", "r²SCAN relaxation, 4 runs (48 atoms): from 25 s (4 k-points, 5 steps) to 2.7 min (24 k-points, 6 steps) on 16 vCPUs, summing to 5.9 min.", "r²SCANh relaxation (48 atoms, 4 k-points, 6 steps): 3.6 min on 32 vCPUs (Intel Xeon).", "r²SCANh single point, 2 runs (48 atoms, 4 k-points): 50 to 92 s each on 32 vCPUs.", "r²SCAN single point with band energies, 2 runs (48 atoms, 9 k-points): 70 s (bands at 12 k-points) and 1.9 min (bands at 26 k-points) on 16 vCPUs (Intel Xeon).", "Together these used 6.3 vCPU-hours."]}}